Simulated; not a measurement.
{"formula": "NaPdUSe3", "space_group": "Cmcm", "property": "electric field gradients and quadrupole couplings", "method": {"name": "r²SCAN", "program": "dft", "known_error": "In our tests on 74 crystals, none a known magnet or with a U, 83 quadrupole couplings lay typically 10% from the measured ones, but small ones can be far off, and in four salts with nearly degenerate d orbitals Fe's Mössbauer splittings were mostly 1.6 to 3 times too large."}, "notes": ["The gradients are for atoms at rest. Vzz is the tensor's principal value of largest size. A coupling is the size of eQVzz/h, for the isotope's tabulated quadrupole moment Q (Stone, IAEA, INDC(NDS)-0833, 2021). A site's number counts its element's sites in the structure's order.", "Spin–orbit coupling is left out, which can move the gradients at and beside U. In our tests it moved some heavy elements' by next to nothing, and Bi's in Bi₂Se₃ by over half.", "The gradients are those of the magnetic state, whose order, uneven filling of the orbitals or slight distortion can give a site a gradient or an asymmetry that the structure's symmetry forbids. Where it makes a site's atoms differ, the largest is given. An NQR line leaves out the hyperfine field of that order, which would split it.", "The remaining notes are on the crystal's structure and ground state.", "A partly filled 5f shell has several states in r²SCAN, and a calculation can end in one that is up to 0.1 eV per atom above the lowest, with another gap and another ranking of the magnetic orders.", "The ground state's moments on uranium are the spins alone, without the orbital moments that spin–orbit coupling brings. The real moments on uranium, and their order, may be quite different, or they may vanish.", "r²SCAN puts the filled 5f levels of uranium too high and the empty ones too low, so the real gap may be much wider than r²SCAN's.", "r²SCAN can choose the wrong magnetic order, or give one to a crystal that really has none."], "caution": "Some of these results are doubtful; see the notes after them.", "structure": {"cell": {"a": 4.07, "b": 13.524, "c": 10.53}, "sites": [["Na", "4c", 0, 0.2426, 0.25], ["Pd", "4c", 0, 0.5331, 0.25], ["U", "4a", 0, 0, 0], ["Se", "4c", 0, 0.9192, 0.25], ["Se", "8f", 0, 0.3618, 0.5539]], "relaxed_in": "r²SCAN", "starting_structure": "a calculated one from the Alexandria database"}, "values": {"sites": {"Na": {"Vzz_1e21_V_per_m2": 0.23, "asymmetry": 0.11, "Vzz_axis": "along c", "isotope": "23Na", "quadrupole_coupling_size_MHz": 0.583, "highest_NQR_line_MHz": 0.292}, "Pd": {"Vzz_1e21_V_per_m2": null}, "U": {"Vzz_1e21_V_per_m2": null}, "Se1": {"Vzz_1e21_V_per_m2": 10.8, "asymmetry": 0.37}, "Se2": {"Vzz_1e21_V_per_m2": 8.82, "asymmetry": 0.14}}}, "ground_state": {"method": "r²SCAN", "program": "dft", "energy_above_hull_meV_per_atom": 36, "magnetic_order": "antiferromagnetic"}, "notes_on_the_results": {"notes": ["In 10²¹ V/m², Vzz comes out as −1.69 (asymmetry 0.85) at Pd. That isn't given as a value, since it's what is left of large parts that cancel, on which our codes have disagreed.", "In 10²¹ V/m², Vzz comes out as +9.41 (asymmetry 0.80) at U. That isn't given as a value, since the f shell may be partly filled, and this calculation can't be relied on for which of its orbitals are filled.", "Where the asymmetry is near 1, Vzz's sign and axis say little.", "The remaining notes are on the crystal's structure and ground state.", "The ground state's band edges weren't searched for again with spin–orbit coupling, so its gap with that may be too wide."]}, "run_times": {"this_property": ["r²SCAN single point with electric field gradients (24 atoms, 96 k-points, spin-polarised): 11 min on 16 vCPUs (Intel Xeon)."]}}